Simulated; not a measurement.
{"formula": "In2GaBi2", "space_group": "Ibam", "property": "Bader charges", "method": {"name": "r²SCAN+rVV10, with Bader's analysis of the density", "program": "our DFT code", "known_error": "In our tests on over 100 crystals, our DFT code's and VASP's mean charges of an element differed by 0.01 e in the median, and by about 0.3 e at most, in perchlorates, where our DFT code's match a calculation with all the electrons."}, "notes": ["A Bader charge is not an oxidation state: in a salt it's usually smaller, and in an alloy it also counts how the atoms share the space.", "Our own script averages the atoms' charges, and gives any maximum of the density on a bond between two like atoms of a non-metal or metalloid to those atoms.", "Electrons between the atoms, as in an electride, count as an atom's unless the density has a maximum there.", "The values leave out spin–orbit coupling."], "structure": {"cell": {"a": 6.658, "b": 14.649, "c": 5.402}, "sites": [["In", "8j", 0.1357, 0.4124, 0], ["Ga", "4a", 0, 0, 0.25], ["Bi", "8j", 0.183, 0.1881, 0]], "relaxed_in": "r²SCAN+rVV10", "starting_structure": "a calculated one from the Alexandria database"}, "values": {"mean_charges_e": {"In": 0.15, "Ga": -0.1, "Bi": -0.11}, "mean_basin_volumes_Å3": {"In": 24.6, "Ga": 20.2, "Bi": 31.1}}, "ground_state": {"method": "r²SCAN+rVV10", "program": "our DFT code", "energy_above_hull_meV_per_atom": 121, "magnetic_order": "none"}, "notes_on_the_results": {"notes": ["The remaining notes are on the crystal's structure and ground state.", "Started from a learned potential's guess instead, DFT relaxes the crystal into another form, with space group Ibam and 29.25 Å³ per atom, which is 20 meV per atom lower, and which the energy above the hull doesn't count."]}, "run_times": {"this_property": ["Our DFT code, r²SCAN+rVV10 single point with Bader charges (10 atoms, 320 k-points): 14 s on 16 vCPUs (AMD EPYC)."]}}